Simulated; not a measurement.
{"formula": "La6PdAg5", "space_group": "Cmmm", "property": "orbital make-up of the electronic states", "method": {"name": "r²SCAN, with Löwdin's projections of the states", "program": "our DFT code", "known_error": "In our tests on 61 crystals, our DFT code and VASP agreed within 0.05 eV on a centre and 1 point on a share nine times in ten, but another choice of orbitals often changes a share by 10 to 60% of itself, and typically moves a centre by 0.1 eV, or by 0.3 for an early metal's d and 0.7 for a metal's p."}, "notes": ["Our DFT code projects the states on free atoms' orbitals, made orthogonal by Löwdin's method, and our own script averages over energy, so counts and shares are approximate.", "A shell's centre is the mean energy of the middle 80% of its filled states, over all its element's atoms, and its marks are the means around their 10% and 90% points. Its count includes its share of the bonds, so a formally empty shell has one too.", "Energies are from the Fermi level, and states are counted down to −12 eV, or −17 for La 5d. A shell may have gaps between its marks, so its centre is a mean and needn't be a level. Weight in a distant band can pull a mark far out, and the centre too.", "Densities of states are of both spins, and are converged to about 5%, except beside narrow peaks and in dips. Those at the Fermi level are averaged over about 0.1 eV, so beside a steep edge they take in its tail.", "The rest of the states lies in shells that aren't named, such as most elements' outer s, or in no orbital, as between the atoms. Most metals' empty p shells aren't projected on, so their neighbours' counts and shares take in part of that weight.", "The d shell of La is wide enough to take in part of the neighbours' states, so its weight in the filled states and at the Fermi level can be too high.", "The f shell of La is empty in the free atom, so its count is mixed in from other states, and its weight in the filled states and at the Fermi level depends much on the projection."], "values": {"filled_shells": {"La 5d": {"electrons_per_atom": 2.2, "centre_eV": -1.77, "lower_mark_eV": -4.7, "upper_mark_eV": -0.2}, "La 4f": {"electrons_per_atom": 0.2, "centre_eV": -1.58, "lower_mark_eV": -5.0, "upper_mark_eV": -0.1}, "Pd 4d": {"electrons_per_atom": 9.2, "centre_eV": -3.22, "lower_mark_eV": -3.5, "upper_mark_eV": -2.6}, "Ag 4d": {"electrons_per_atom": 9.7, "centre_eV": -5.07, "lower_mark_eV": -5.3, "upper_mark_eV": -4.7}}, "states_at_the_fermi_level_per_eV_per_atom": 0.81, "mean_states_per_eV_per_atom_in_ranges_from_the_fermi_level": {"−1.5 to 0 eV": 0.59, "−0.3 to 0 eV": 0.87, "0 to 0.3 eV": 0.91, "0 to 1.5 eV": 1.31}, "shares_at_the_fermi_level_percent": {"La 5d": 65, "La 4f": 8, "Ag 4d": 4, "Pd 4d": 2, "the rest": 21}, "states_at_the_fermi_level_per_eV_per_atom_of_its_element": {"La 5d": 1.06, "La 4f": 0.13, "Pd 4d": 0.18, "Ag 4d": 0.07}}, "structure": {"cell": {"a": 5.35, "b": 16.097, "c": 7.591}, "sites": [["La", "4k", 0, 0, 0.2391], ["La", "8n", 0, 0.3398, 0.2463], ["Pd", "2b", 0.5, 0, 0], ["Ag", "2c", 0.5, 0, 0.5], ["Ag", "4i", 0, 0.1768, 0], ["Ag", "4j", 0, 0.17, 0.5]], "relaxed_in": "r²SCAN", "starting_structure": "a calculated one from the Alexandria database"}, "ground_state": {"method": "r²SCAN", "program": "our DFT code", "energy_above_hull_meV_per_atom": 21, "magnetic_order": "none"}, "notes_on_the_results": {"notes": ["Within 1.5 eV of the Fermi level the density of states, per eV and atom and averaged over about 0.1 eV, is highest (2.68) at the upper end of that range. Within 1.5 eV of the Fermi level it is lowest (0.17) at the lower end of that range."]}, "run_times": {"this_property": ["Our DFT code, r²SCAN single point with density of states (12 atoms, 245 k-points, 1,521-point k-mesh for the density of states): 68 s on 16 vCPUs (AMD EPYC)."]}}